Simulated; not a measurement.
{"formula": "YZr2Co9", "space_group": "R-3m", "property": "plasma frequency and Fermi velocity", "method": {"name": "r²SCAN", "program": "The DFT code and BoltzTraP2 26.3.1", "known_error": "In our tests on 28 metals, its plasma frequencies missed the measured ones by 13% in the median and were mostly too high, most of all in the magnets Fe and FeSn, at 1.7 and 2.6 times the measured."}, "notes": ["BoltzTraP2 interpolated the bands from 968 irreducible k-points. The sums over the Fermi surface are at 300 K, without spin–orbit coupling. The plasma frequency is Drude's, unscreened. All electrons are taken to have one mean free path λ, which isn't calculated. Correlations that make electrons heavier are left out.", "These are the figures of the magnetic order that is given, and can change much with that order.", "The remaining notes are on the crystal's structure and ground state.", "r²SCAN puts the magnetic metals Cr, Fe and Co too low in energy beside many of their compounds, so one that has been made can seem unstable, most of all where that element is among its competing phases.", "r²SCAN can give a metal moments that are too large, or that the real one lacks, and can choose the wrong order."], "caution": "The crystal's structure or ground state is in some doubt; see the notes after the results.", "structure": {"cell": {"a": 4.904, "c": 23.775}, "sites": [["Y", "3a", 0, 0, 0], ["Zr", "6c", 0, 0, 0.1413], ["Co", "3b", 0, 0, 0.5], ["Co", "6c", 0, 0, 0.3302], ["Co", "18h", 0.1683, 0.8317, 0.2494]], "relaxed_in": "r²SCAN", "starting_structure": "a calculated one from the Alexandria database"}, "values": {"plasma_frequency_eV": 2.67, "rms_fermi_velocity_1e5_m_per_s": 1.88, "resistivity_times_mean_free_path_1e-16_ohm_m2": 17.0, "lowest_plasma_frequency_eV": 2.66, "highest_plasma_frequency_eV": 2.68, "resistivity_times_mean_free_path_along_best_axis_1e-16_ohm_m2": 16.7, "resistivity_times_mean_free_path_along_worst_axis_1e-16_ohm_m2": 17.2, "spin_polarisation_of_current_percent": 57}, "ground_state": {"method": "r²SCAN", "program": "dft", "energy_above_hull_meV_per_atom": 35, "magnetic_order": "ferromagnetic"}, "notes_on_the_results": {"notes": ["The plasma frequency is 2.66 eV in the ab plane and 2.68 along c, with a root mean square of 2.67.", "The resistivity times λ is 17.2 × 10⁻¹⁶ Ω m² in the ab plane and 16.7 along c, with a harmonic mean of 17.0.", "The mean plasma frequency is 2.36 eV for the majority spin and 1.24 eV for the minority spin, which add in squares. In these sums the two spins have 0.25 and 0.81 states per eV and atom, with root-mean-square velocities of 3.40 and 1.00 × 10⁵ m/s. With one relaxation time, the current's spin polarisation is 57%, in favour of the majority spin.", "The remaining notes are on the crystal's structure and ground state.", "Learned potentials relaxed some other structures of this formula and put them higher, and DFT didn't calculate them, so one may still be lower."]}, "run_times": {"this_property": ["r²SCAN single point with band energies, 10 runs (12 atoms, 500 k-points, spin-polarised): from 21 s (bands at 58 k-points) to 52 s (bands at 320 k-points) on 16 vCPUs (AMD EPYC), summing to 5.5 min.", "BoltzTraP2, band interpolation and Boltzmann transport, 4 runs (12 atoms, 24 bands): from 6 s (58 irreducible k-points) to 11 s (968 irreducible k-points) on 4 vCPUs (AMD EPYC), summing to 32 s.", "Together these used 90 vCPU-minutes."]}}